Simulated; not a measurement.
{"formula": "Cs2PdCl4", "space_group": "P4/mmm", "property": "refractive index and optical absorption", "method": {"name": "r²SCAN+rVV10 by independent particles, moved to HSE06's gap, without excitons, local fields, phonons or spin–orbit coupling", "program": "dft", "known_error": "In our tests on 54 crystals with direct gaps over 1.2 eV, it missed the refractive index measured below the gap by 3% on average, while Abbe numbers were about a quarter too high, and absorption near the edge was often only half the measured."}, "notes": ["If this gap lies between the filled and the empty d levels of Pd, excitations within that shell can absorb light far below it.", "The onsets share the error of HSE06's gap. We have no test on such crystals, and in our tests on nine compounds of Pd, Pt or Ir without moments, none an oxide, fluoride or chloride, HSE06 missed the measured gap by 0.3 eV on average, either way.", "The remaining notes are on the crystal's structure and ground state.", "In our tests on compounds of Rh, Ir, Pd, Pt or Au with oxygen or a halogen, the gap in r²SCAN+rVV10 was typically 30 to 50% narrower than HSE06's, which may itself be too wide."], "caution": "Some of these results are doubtful; see the notes after them.", "values": {"refractive_index_at_long_wavelengths": 1.68, "electronic_permittivity": 2.83, "refractive_index_at_589_nm": 1.72, "refractive_index_at_589_nm_by_polarisation": {"across c": 1.77, "along c": 1.6}, "birefringence_at_long_wavelengths": 0.149, "birefringence_at_589_nm": 0.173, "abbe_number": 28, "onset_of_direct_absorption_at_1_per_μm_eV": 4.51, "onset_above_band_gap_eV": 1.16, "onset_of_direct_absorption_at_10_per_μm_eV": 4.82, "direct_absorption_at_589_nm_per_μm": 0, "efficiency_of_an_ideal_solar_cell_0.5_μm_thick_by_direct_absorption_percent": 0.1}, "measured": ["Measured on Cs2PdCl4 (phase not stated): refractive index 1.56 (at 589 nm, along c).", "Measured on Cs2PdCl4 (phase not stated): refractive index 1.72 (at 589 nm, in the basal plane)."], "structure": {"cell": {"a": 7.395, "c": 4.604}, "sites": [["Cs", "2e", 0, 0.5, 0.5], ["Pd", "1a", 0, 0, 0], ["Cl", "4j", 0.2218, 0.2218, 0]], "relaxed_in": "r²SCAN+rVV10", "starting_structure": "a measured one from the Crystallography Open Database"}, "ground_state": {"method": "r²SCAN+rVV10", "program": "dft", "energy_above_hull_meV_per_atom": 8, "magnetic_order": "none"}, "notes_on_the_results": {"notes": ["Every transition is moved up by 1.38 eV, which makes the least direct gap 3.36 eV, as in HSE06. That is also its band gap.", "The transition across r²SCAN+rVV10's least direct gap, at M, is forbidden or nearly so: its Kane energy 2|p|²/m is under 0.01 eV. The first transition at that point whose mean Kane energy is 1 eV or more lies 2.58 eV higher.", "Direct absorption that is under 1 per μm, but can still matter in a thick piece, begins at the least direct gap of 3.36 eV.", "Some polarisation reaches 1 per μm at 4.48 eV, and at 6.22 eV all of them do, a spread of 1.75 eV. By axis, it is first reached at 4.48 eV across c and 6.22 eV along c. In between, the strongest absorption falls back to 1.0 per μm, at 5.41 eV.", "Up to 10 eV, the mean ε₂, smoothed by 0.1 eV, has peaks of 2.6 at 5.0 eV and 4.5 at 6.1 eV.", "Spin–orbit coupling, which is left out, narrows the band gap by 0.10 eV, and may move the onsets by as much.", "The remaining notes are on the crystal's structure and ground state.", "The crystal's relaxation began in space group Cmcm with 14 atoms in the primitive cell, and ended within 0.03 Å of the higher symmetry of space group P4/mmm."]}, "run_times": {"this_property": ["HSE06 single point with band energies (7 atoms, 45 k-points, bands at 5 k-points): 16 s on 16 vCPUs (AMD EPYC).", "r²SCAN+rVV10 single point with independent-particle optics, 2 runs (7 atoms, 72 k-points): 15 s (1 k-point for the optics, 20 empty bands) and 94 s (49 empty bands, k·p interpolation between the k-points) on 4 vCPUs (AMD EPYC).", "Together these used 12 vCPU-minutes."]}}